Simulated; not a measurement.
{"material": "amorphous Hf₅₇W₃₀La₈Ta₅ oxide", "family": "optical oxide films and glasses", "design": {"base": "Hf", "second": "W", "second_percent": 30, "third": "La", "third_percent": 8, "fourth": "Ta", "fourth_percent": 5}, "nominal_atomic_percent": {"Hf": 17.35, "La": 2.44, "O": 69.56, "Ta": 1.52, "W": 9.13}, "method": "One cell of this glass, which learned potentials quenched from the melt and DFT then relaxed. One cell's values scatter about the glass's. Springs kept the hot anions from pairing. So fast a quench leaves more disorder than a real glass has, and the composition may really crystallise or unmix. VASP then calculated the cells in r²SCAN+rVV10 at one k-point, without spin. A cell counts as relaxed if no force is over 0.15 eV/Å. A learned potential proposes how the ions follow a strain or a field, and directions in which it slides are pinned. That can leave one cell's modulus a fifth too high. The moduli are Voigt's averages, an upper bound. Neighbours are counted within 1.32 times the cation's usual distance to its three nearest anions, and their means are over the cations. The mean bond length averages each kind of bond's median. The formation energy is from the elements' crystals and molecules, whose runs had their own cutoff and k-meshes, with no correction. The electrons' responses are plain r²SCAN's. The spectrum is of independent electrons on a finer mesh, with the empty bands raised by HSE06's shift. Tauc's line is fitted where α is 30,000 to 200,000 per cm, and no gap is given where it ends well below the cells' lowest transitions. The index is at 633 nm, from ε∞ in a finite field, with that spectrum's dispersion.", "check_against_measurements": {"summary": "Against measurements on dense films and bulk glasses of oxides and oxynitrides, this method's mean error, and its root-mean-square error in a change, were: density 1% low and 5% (45 cases); Young's modulus 18% low and 21% (29 cases); index 1% high and 3% (34 cases); dielectric constant κ 3% low and 37% (76 cases); Tauc gap 13% low and 23% (31 cases, and 1 with no value). Over amorphous materials of all sorts, they were 1% high and 2% for 50 bond lengths, and 1% high and 13% for 53 coordination numbers. No formation energy or thermal conductivity was compared.", "properties": {"density": {"bar": "met", "least_change_taken_as_resolved": "12%"}, "Young's modulus": {"bar": "missed, with an error in a change of 21% (23% among films), against a bar of 11% and 64% for predicting no change", "least_change_taken_as_resolved": "26%"}, "refractive index": {"bar": "missed, with an error in a change of 4.1% among films, against a bar of 3.5% and 19% for predicting no change", "least_change_taken_as_resolved": "7%"}, "dielectric constant κ": {"bar": "missed, with an error in a change of 37% (45% among films), against a bar of 15% and 90% for predicting no change", "least_change_taken_as_resolved": "57%"}, "Tauc gap": {"bar": "missed, with an error in a change of 23%, against a bar of 9% and 39% for predicting no change", "least_change_taken_as_resolved": "26%"}, "mean bond length": {"bar": "missed, with an error in a change of 2.7% among films, against a bar of 2% and 22% for predicting no change", "least_change_taken_as_resolved": "4%"}, "mean coordination number": {"bar": "missed, with an error in a change of 13% (15% among films), against a bar of 10% and 69% for predicting no change", "least_change_taken_as_resolved": "17%"}}}, "doubts": [], "atoms_in_the_cell": {"Hf": 17, "La": 2, "O": 69, "Ta": 2, "W": 9}, "density_g_per_cm3": 7.354, "youngs_modulus_gpa": 72.345, "mean_coordination": 5.833, "mean_bond_length_angstrom": 2.051, "formation_energy_ev_per_atom": -3.155, "static_dielectric_constant": 13.466, "refractive_index": 1.974, "tauc_gap_ev": 4.493, "bulk_modulus_gpa": 45.776, "shear_modulus_gpa": 29.252, "electronic_dielectric_constant": 3.753, "hse06_gap_between_levels_at_gamma_ev": 4.389, "failures": [], "structure_from_the_learned_potential": {"cubic_cell_side_angstrom": 11.418, "positions_angstrom": {"Hf": [[9.357, 5.545, 2.328], [5.961, 5.129, 0.182], [1.922, 5.466, 9.633], [7.309, 0.433, 7.472], [1.747, 5.211, 1.221], [7.953, 7.736, 6.165], [6.47, 6.913, 2.91], [0.354, 3.553, 3.619], [10.534, 6.776, 7.857], [4.111, 7.542, 10.968], [9.378, 9.351, 2.894], [1.032, 2.11, 0.721], [9.383, 1.394, 1.504], [8.59, 4.726, 5.464], [2.591, 7.813, 7.196], [6.944, 5.732, 8.603], [10.581, 7.421, 0.083]], "La": [[9.82, 3.872, 9.972], [3.932, 0.086, 5.99]], "O": [[9.062, 0.961, 6.769], [7.279, 1.775, 8.987], [9.237, 10.916, 1.695], [5.247, 1.853, 3.486], [7.232, 4.417, 10.187], [7.491, 11.396, 4.044], [11.289, 2.216, 8.386], [2.775, 7.432, 9.315], [0.118, 5.293, 8.858], [8.114, 6.154, 3.891], [8.665, 8.976, 4.726], [8.914, 5.817, 8.784], [3.242, 7.143, 5.329], [1.146, 3.961, 11.098], [5.34, 7.0, 1.119], [2.648, 6.458, 2.62], [11.088, 2.015, 2.471], [10.782, 8.009, 9.542], [0.748, 7.418, 6.998], [10.275, 10.781, 9.504], [3.593, 2.344, 7.056], [2.164, 1.467, 10.569], [2.095, 9.606, 6.184], [0.193, 9.029, 1.065], [0.995, 6.574, 11.299], [8.926, 8.711, 11.003], [6.311, 0.484, 11.38], [5.583, 6.392, 10.007], [1.946, 4.661, 4.453], [6.264, 7.794, 4.846], [7.199, 5.753, 6.569], [5.17, 9.048, 9.973], [0.247, 2.681, 5.461], [7.657, 10.204, 8.894], [6.847, 7.792, 8.064], [10.646, 1.976, 11.379], [9.779, 5.581, 0.264], [1.599, 0.118, 1.331], [5.427, 11.134, 8.095], [6.911, 9.838, 6.43], [9.736, 7.523, 2.074], [3.406, 5.576, 11.295], [4.419, 8.85, 7.318], [2.728, 0.246, 8.183], [7.125, 8.875, 2.668], [9.616, 6.45, 6.082], [2.062, 0.469, 4.574], [2.037, 9.465, 3.273], [3.046, 8.998, 0.621], [11.416, 0.223, 6.331], [9.328, 8.561, 7.617], [8.026, 2.15, 2.784], [4.741, 1.753, 9.599], [9.543, 3.501, 6.785], [1.877, 3.348, 2.118], [2.897, 5.666, 7.612], [10.992, 10.061, 3.823], [4.866, 10.261, 4.302], [5.459, 4.282, 8.074], [4.982, 5.611, 3.454], [7.177, 3.39, 4.951], [8.179, 2.387, 0.108], [5.453, 3.182, 0.274], [7.378, 5.458, 1.588], [9.828, 4.199, 3.877], [6.245, 1.173, 5.957], [2.703, 3.628, 8.892], [0.038, 5.215, 2.332], [4.226, 4.566, 5.582]], "Ta": [[0.917, 10.585, 5.065], [6.59, 9.717, 4.392]], "W": [[6.569, 2.027, 10.724], [3.081, 1.719, 9.074], [1.739, 9.776, 1.586], [10.646, 1.941, 6.789], [9.315, 9.386, 9.361], [3.914, 4.14, 7.261], [6.821, 1.783, 4.151], [5.792, 9.355, 8.341], [3.318, 5.812, 4.172]]}}, "structure_relaxed_by_dft": {"cubic_cell_side_angstrom": 11.325, "positions_angstrom": {"Hf": [[9.243, 5.385, 2.318], [5.811, 5.086, 0.182], [1.909, 5.386, 9.58], [7.267, 0.48, 7.366], [1.754, 5.176, 1.253], [7.897, 7.693, 6.08], [6.441, 6.86, 2.857], [0.387, 3.514, 3.631], [10.463, 6.722, 7.8], [4.058, 7.537, 10.898], [9.297, 9.247, 2.76], [1.06, 2.088, 0.751], [9.32, 1.4, 1.476], [8.547, 4.668, 5.484], [2.569, 7.763, 7.168], [6.86, 5.697, 8.543], [10.446, 7.27, 0.078]], "La": [[9.707, 3.753, 9.816], [3.889, 0.041, 5.945]], "O": [[8.98, 1.008, 6.587], [7.286, 1.814, 8.874], [9.145, 10.829, 1.585], [5.221, 1.934, 3.35], [7.077, 4.33, 10.089], [7.467, 0.022, 3.938], [11.267, 2.106, 8.381], [2.738, 7.371, 9.263], [0.123, 5.23, 8.781], [8.037, 6.036, 3.878], [8.625, 8.893, 4.627], [8.823, 5.816, 8.754], [3.29, 7.129, 5.318], [1.187, 3.92, 11.03], [5.28, 7.0, 1.118], [2.594, 6.493, 2.624], [11.015, 1.996, 2.473], [10.716, 7.953, 9.475], [0.742, 7.353, 6.879], [10.237, 10.711, 9.451], [3.502, 2.278, 6.986], [2.229, 1.406, 10.565], [2.073, 9.54, 6.136], [0.076, 8.892, 1.132], [0.991, 6.512, 11.23], [8.818, 8.603, 10.911], [6.305, 0.472, 11.243], [5.52, 6.382, 9.924], [1.904, 4.693, 4.468], [6.216, 7.751, 4.764], [7.125, 5.732, 6.522], [5.129, 9.034, 9.936], [0.329, 2.684, 5.499], [7.612, 10.169, 8.8], [6.797, 7.763, 8.0], [10.597, 1.954, 11.285], [9.694, 5.418, 0.253], [1.511, 0.086, 1.39], [5.404, 11.095, 8.026], [6.865, 9.783, 6.338], [9.587, 7.357, 2.035], [3.433, 5.515, 11.238], [4.373, 8.837, 7.268], [2.693, 0.164, 8.162], [7.1, 8.833, 2.59], [9.543, 6.408, 6.033], [2.014, 0.493, 4.514], [1.996, 9.329, 3.333], [2.936, 8.94, 0.639], [11.315, 0.189, 6.285], [9.268, 8.518, 7.545], [8.005, 2.246, 2.754], [4.733, 1.754, 9.485], [9.518, 3.499, 6.868], [1.918, 3.328, 2.151], [2.879, 5.614, 7.551], [10.879, 10.036, 3.701], [4.818, 10.195, 4.194], [5.414, 4.217, 7.983], [4.94, 5.567, 3.375], [7.106, 3.366, 4.985], [8.134, 2.396, 0.096], [5.371, 3.124, 0.305], [7.272, 5.386, 1.554], [9.776, 4.12, 3.927], [6.147, 1.141, 5.851], [2.68, 3.574, 8.83], [0.034, 5.148, 2.334], [4.2, 4.503, 5.497]], "Ta": [[0.903, 10.473, 4.972], [6.553, 9.682, 4.308]], "W": [[6.514, 2.043, 10.61], [3.05, 1.664, 9.012], [1.632, 9.656, 1.645], [10.613, 1.901, 6.766], [9.256, 9.32, 9.292], [3.861, 4.077, 7.175], [6.766, 1.817, 4.08], [5.761, 9.317, 8.296], [3.305, 5.804, 4.15]]}}, "run_times": ["melt and quench on the learned potential PET-MAD-S 1.6 (with VASP's single points, to correct its pressure), 6 runs (98 to 101 atoms): 6,732 to 13,010 s each on 4 vCPUs (AMD EPYC).", "r²SCAN+rVV10 relaxation in VASP, 6 runs (98 to 101 atoms): 915 to 8,811 s each on 16 vCPUs (AMD EPYC, Intel Xeon).", "r²SCAN response to a field in VASP, 4 runs (98 to 101 atoms): 4,141 to 4,626 s each on 16 vCPUs (AMD EPYC).", "a step, with no result, 2 runs: 5,800 to 7,852 s each on 16 vCPUs (AMD EPYC).", "r²SCAN+rVV10 force constants in VASP, 4 runs (98 to 101 atoms): 765 to 1,305 s each on 16 vCPUs (AMD EPYC, Intel Xeon).", "r²SCAN+rVV10 elastic constants in VASP, 6 runs (98 to 101 atoms): 1,422 to 5,495 s each on 16 vCPUs (AMD EPYC).", "HSE06 levels in VASP, 4 runs (98 to 101 atoms): 323 to 431 s each on 16 vCPUs (AMD EPYC, Intel Xeon).", "r²SCAN optical spectrum in VASP, 4 runs (98 to 101 atoms): 653 to 1,266 s each on 16 vCPUs (AMD EPYC, Intel Xeon)."]}